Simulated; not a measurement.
{"formula": "Sr2Mg4InSn3", "space_group": "P-4m2", "property": "electric field gradients and quadrupole couplings", "method": {"name": "r²SCAN", "program": "dft", "known_error": "In our tests on 74 crystals, 83 quadrupole couplings of various elements lay typically 10% from the measured ones, and within 25% four times in five, though small ones can be far off."}, "notes": ["The gradients are for atoms at rest. Vzz is the tensor's principal value of largest size. A coupling is the size of eQVzz/h, for the isotope's tabulated quadrupole moment Q (Stone, IAEA, INDC(NDS)-0833, 2021). A site's number counts its element's sites in the structure's order.", "Spin–orbit coupling is left out, which can move the gradients at and beside In and Sn. In our tests it moved some heavy elements' by next to nothing, and Bi's in Bi₂Se₃ by over half."], "caution": "Some of these results are doubtful; see the notes after them.", "values": {"sites": {"Sr": {"Vzz_1e21_V_per_m2": 2.42, "asymmetry": 0.34, "isotope": "87Sr", "quadrupole_coupling_size_MHz": 17.8, "highest_NQR_line_MHz": 2.94}, "Mg1": {"Vzz_1e21_V_per_m2": -0.2, "asymmetry": 0.0, "isotope": "25Mg", "quadrupole_coupling_size_MHz": 0.942, "highest_NQR_line_MHz": 0.283}, "Mg2": {"Vzz_1e21_V_per_m2": -0.27, "asymmetry": 0.0, "isotope": "25Mg", "quadrupole_coupling_size_MHz": 1.32, "highest_NQR_line_MHz": 0.395}, "Mg3": {"Vzz_1e21_V_per_m2": -0.96, "asymmetry": 0.22, "isotope": "25Mg", "quadrupole_coupling_size_MHz": 4.6, "highest_NQR_line_MHz": 1.37}, "In": {"Vzz_1e21_V_per_m2": -16.8, "asymmetry": 0.0, "Vzz_axis": "along c", "isotope": "115In", "quadrupole_coupling_size_MHz": 314, "highest_NQR_line_MHz": 52.3}, "Sn1": {"Vzz_1e21_V_per_m2": -14.5, "asymmetry": 0.0}, "Sn2": {"Vzz_1e21_V_per_m2": null}}}, "structure": {"cell": {"a": 4.742, "c": 12.371}, "sites": [["Sr", "2g", 0, 0.5, 0.2481], ["Mg", "1a", 0, 0, 0], ["Mg", "1b", 0.5, 0.5, 0], ["Mg", "2g", 0, 0.5, 0.6385], ["In", "1c", 0.5, 0.5, 0.5], ["Sn", "1d", 0, 0, 0.5], ["Sn", "2g", 0, 0.5, 0.862]], "relaxed_in": "r²SCAN", "starting_structure": "a calculated one from the Alexandria database"}, "ground_state": {"method": "r²SCAN", "program": "dft", "energy_above_hull_meV_per_atom": 23, "magnetic_order": "none"}, "notes_on_the_results": {"notes": ["In 10²¹ V/m², Vzz comes out as +0.59 (asymmetry 0.41) at Sn2. That isn't given as a value, since it changes much with the k-points.", "By Löwdin's projections, In's p orbital along the axis of Vzz holds 1.19 electrons, and the two across it 0.73 each on average. These counts move charge from anions to cations, so they compare only between sites with like neighbours, and to about 0.03 electron. In our tests such counts followed large changes of a gradient, but not always those of about 10%.", "At Sr, Mg1, Mg2, Mg3 and Sn1, a coarser mesh of k-points may change the gradient by up to a quarter, or by 0.04 × 10²¹ V/m² where it is small."]}, "run_times": {"this_property": ["r²SCAN single point with electric field gradients, 2 runs (10 atoms): 13 s (726 k-points) and 19 s (1,440 k-points) on 16 vCPUs (AMD EPYC).", "r²SCAN single point (10 atoms, 324 k-points): 45 s on 4 vCPUs (AMD EPYC).", "Together these used 12 vCPU-minutes."]}}